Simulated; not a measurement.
{"fragment": "CHCHCCCHO", "formula": "C5H3O", "face": "Mo(321)", "about": "Part of a network of reactions for the thermal atomic layer deposition of Mo on itself. The slab was cut from the crystal at rev-vdW-DF2's lattice (a = 3.149 Å), and is 8.2 Å thick, with its lowest 45% of atoms held. It has narrow (110) terraces, between close-packed steps. In rev-vdW-DF2's tests of this slab with Cl, CO and an adatom, a finer k-mesh than the energies' moved an energy of adsorption by up to 0.02 eV (0.9%), a wider cell (where the site was the same) by 0.010 eV (0.5%), and more held layers by 0.007 eV (0.4%), where the percentages are of those energies' mean size.", "method": "Plane-wave PAW DFT. rev-vdW-DF2 made the structures and vibrations, from starts that learned potentials proposed, and r²SCAN+rVV10, optB88-vdW and RPBE are single points on those structures. optB88-vdW is close kin to rev-vdW-DF2, so their agreement shows little, and RPBE has no dispersion, so it binds large fragments too weakly. A star marks what is adsorbed. Each fragment is alone in its cell on a clean face, where a film that grows is crowded and rough. Energies are electronic, with no zero-point energy unless they say so. The slab is Mo66, with its lowest 30 atoms held, in a cell of 1.11 nm² by 25 Å, with a dipole correction. Its k-mesh is 2×2 shifted for structures and 3×3 for energies, which are extrapolated from a Gaussian smearing of 0.2 eV. Each energy had a search for lower electronic states. rev-vdW-DF2's also tested for a magnet, and the other methods have spin only where it found one. Free molecules and solids were relaxed in rev-vdW-DF2 too, in cells and meshes of their own, and each method has one cutoff for them and the slab. Atoms count as bonded within 1.22 times the sum of their covalent radii plus 0.1 Å, and hollows of different stacking aren't told apart. Wavenumbers are with the slab held still, so by the reduced mass the stretch of a bond to one of its atoms is too low, by up to about half where that atom is much the lighter.", "search": "The learned potential PET-MAD relaxed 112 starts, which were made by docking it at random sites. It then tried 96 changes to the lowest. Another learned potential relaxed 144 more starts. DFT relaxed 5 of the proposed structures.", "known_errors": ["Against 9 binding energies of H, O and small molecules on Ru, Rh and Ir, derived from measurements, the mean absolute error was 0.33 eV (29% of the mean size) in rev-vdW-DF2, 0.49 (43%) in r²SCAN+rVV10, 0.33 (29%) in optB88-vdW and 0.29 (25%) in RPBE. In rev-vdW-DF2, all of them were too strong. RPBE's error is mostly that of NH₃ and two alkanes, which it binds too weakly or not at all. In rev-vdW-DF2, 7 differences between them of over 0.2 eV (0.61 on average) were 25% off, and 100% had the right sign. So rev-vdW-DF2 missed our pass mark (0.2 eV and 25%, with differences under 50% off and 85% right in sign). Trends between faces are barely tested. No measured case had a halogen, a precursor or a large ligand, or was on Mo or a compound.", "A random 75 early fragments were searched again, about three times as hard and from another seed. In rev-vdW-DF2 that found a state over 0.1 eV lower (3% of a mean formation energy) in 6 of them, by at most 0.8 eV. The larger ones among them had had about 50 to 65 starts on PET-MAD, where later ones have 112."], "first_starts_that_became_something_else_on_PET-MAD": {"CHCHCCCO* + H*": 2, "CHCCCCHO* + H*": 2, "cyclo[CCCH(O)CHCH]*": 1, "CCHCHCCHO*": 1}, "formation_energy_eV": {"reaction": "5 CH4(g) + H2O(g) → CHCHCCCHO* + 9.5 H2(g)", "rev-vdW-DF2": 3.32, "r²SCAN+rVV10": 3.86, "optB88-vdW": 3.46, "RPBE": 5.56, "range": "2.24 eV, 55% of their mean size (0.54 eV without RPBE)", "signs": "agree"}, "in_rev-vdW-DF2": {"bonded": "C to 3 Mo (×2); C to 1 Mo (×2); C to 4 Mo; O to 2 Mo", "bonds_to_the_slab_Å": {"C1–Mo(s)": [2.22, 2.3, 2.4], "C3–Mo(s)": [2.29], "C5–Mo(s)": [2.13, 2.25, 2.49], "C6–Mo(s)": [2.3, 2.35, 2.43, 2.64], "C7–Mo(s)": [2.23], "O9–Mo(s)": [2.12, 2.2]}, "own_bonds_Å": {"C1–H2": 1.12, "C1–C3": 1.46, "C3–H4": 1.1, "C3–C5": 1.44, "C5–C6": 1.47, "C6–C7": 1.43, "C7–H8": 1.1, "C7–O9": 1.37}, "bader_charge_e": -2.38, "bader_charges_e": {"C1": -0.61, "H2": -0.0, "C3": -0.13, "H4": 0.04, "C5": -0.55, "C6": -0.46, "C7": 0.39, "H8": 0.06, "O9": -1.11}, "work_function_eV": {"clean": 4.45, "with_it": 4.2}, "d_band_centre_of_the_bonded_atoms_when_clean_eV": -0.2, "largest_move_of_a_slab_atom_Å": 0.17, "wavenumbers_cm-1": "191 201 238 260 334 345 361 369 387 408 483 524 693 710 730 820 865 1024 1049 1127 1153 1216 1284 1319 2726 2996 3026", "poses_and_their_eV_above_it_on_the_structures_mesh": [["C to 3 Mo (×2); C to 1 Mo (×2); C to 4 Mo; O to 2 Mo", 0.0], ["C to 3 Mo (×2); C to 1 Mo (×2); C to 4 Mo; O to 2 Mo", 0.05], ["C to 2 Mo (×2); C to 1 Mo; C to 3 Mo (×2); O to 2 Mo", 0.12], ["C to 3 Mo (×3); C to 4 Mo; C to 1 Mo; O to 2 Mo", 0.13]], "structure_Å": "C1 0.00 0.00 0.56; H2 -0.38 0.80 1.25; C3 1.01 -0.82 1.21; H4 1.33 -0.61 2.24; C5 1.65 -1.82 0.40; C6 2.40 -3.08 0.53; C7 2.15 -3.97 1.63; H8 1.74 -3.63 2.59; O9 2.44 -5.31 1.58; Mo(s) -0.99 -0.43 -1.38; Mo(s) 1.96 0.15 -0.63; Mo(s) -0.03 2.06 -0.66; Mo(s) 0.95 -2.35 -1.54; Mo(s) 3.91 -1.81 -0.66; Mo(s) 2.99 -4.15 -1.47; Mo(s) 0.89 -4.92 0.05; Mo(s) 3.00 -6.72 0.09"}, "run_times": ["a search for a fragment's poses with the learned potential PET-MAD (75 atoms): 604 s on 16 vCPUs (AMD EPYC).", "relaxations with a learned potential, and not DFT (75 atoms): 18 s on one shared H100.", "rev-vdW-DF2 relaxation of a slab, 6 runs (66 to 75 atoms): 29 to 414 s each on 16 vCPUs (AMD EPYC, Intel Xeon).", "rev-vdW-DF2 single point on a slab, with a search for lower electronic states, 3 runs (66 to 75 atoms): 16 to 474 s each on 16 vCPUs (AMD EPYC).", "r²SCAN+rVV10 single point on a slab, with a search for lower electronic states, 2 runs (66 to 75 atoms): 117 to 565 s each on 16 vCPUs (AMD EPYC, Intel Xeon).", "optB88-vdW single point on a slab, with a search for lower electronic states, 2 runs (66 to 75 atoms): 36 to 56 s each on 16 vCPUs (AMD EPYC).", "RPBE single point on a slab, with a search for lower electronic states, 2 runs (66 to 75 atoms): 34 to 47 s each on 16 vCPUs (AMD EPYC).", "rev-vdW-DF2 force constants of an adsorbate by finite differences in the DFT code, 2 runs (75 atoms): 349 to 522 s each on 16 vCPUs (AMD EPYC)."]}